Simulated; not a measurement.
{"formula": "Ba5As2", "space_group": "C2/c", "property": "plasma frequency and Fermi velocity", "method": {"name": "r²SCAN+rVV10", "program": "The DFT code and BoltzTraP2 26.3.1", "known_error": "In our tests on 28 metals, its plasma frequencies missed the measured ones by 13% in the median and were mostly too high, most of all in the magnets Fe and FeSn, at 1.7 and 2.6 times the measured."}, "notes": ["BoltzTraP2 interpolated the bands from 768 irreducible k-points. The sums over the Fermi surface are at 300 K, without spin–orbit coupling. The plasma frequency is Drude's, unscreened. All electrons are taken to have one mean free path λ, which isn't calculated. Correlations that make electrons heavier are left out.", "These are the figures of the magnetic order that is given, and can change much with that order."], "caution": "The crystal's structure or ground state is in some doubt; see the notes after the results.", "values": {"plasma_frequency_eV": 0.92, "rms_fermi_velocity_1e5_m_per_s": 1.57, "resistivity_times_mean_free_path_1e-16_ohm_m2": 102, "lowest_plasma_frequency_eV": 0.73, "highest_plasma_frequency_eV": 1.09, "resistivity_times_mean_free_path_along_best_axis_1e-16_ohm_m2": 73.8, "resistivity_times_mean_free_path_along_worst_axis_1e-16_ohm_m2": 152, "spin_polarisation_of_current_percent": 98}, "structure": {"cell": {"a": 18.011, "b": 7.531, "c": 8.738, "beta": 97.59}, "sites": [["Ba", "4e", 0, 0.0876, 0.25], ["Ba", "8f", 0.0883, 0.3945, 0.9234], ["Ba", "8f", 0.2189, 0.0774, 0.33], ["As", "8f", 0.1061, 0.1941, 0.5893]], "relaxed_in": "r²SCAN+rVV10", "starting_structure": "a calculated one from the Alexandria database"}, "ground_state": {"method": "r²SCAN+rVV10", "program": "dft", "energy_above_hull_meV_per_atom": 31, "magnetic_order": "ferromagnetic", "kind_of_order_is_decided_in_this_method": false}, "notes_on_the_results": {"notes": ["The plasma frequency is 1.09 eV at 17° from the normal to the bc plane, 0.89 at 17° from c and 0.73 along b, with a root mean square of 0.92.", "The resistivity times λ is 73.8 × 10⁻¹⁶ Ω m² at 10° from the normal to the bc plane, 108 at 10° from c and 152 along b, with a harmonic mean of 102.", "The mean plasma frequency is 0.91 eV for the majority spin and 0.09 eV for the minority spin, which add in squares. In these sums the two spins have 0.53 and 0.02 states per eV and atom, with root-mean-square velocities of 1.59 and 0.87 × 10⁵ m/s. With one relaxation time, the current's spin polarisation is 98%, in favour of the majority spin.", "The remaining notes are on the crystal's structure and ground state.", "DFT often gives a metal weak moments that the real one lacks, so this one's may not be real."]}, "run_times": {"this_property": ["r²SCAN+rVV10 single point with band energies, 7 runs (14 atoms, 162 k-points, spin-polarised): from 63 s (bands at 44 k-points) to 3.0 min (bands at 768 k-points) on 16 vCPUs (AMD EPYC), summing to 16 min.", "BoltzTraP2, band interpolation and Boltzmann transport, 4 runs (14 atoms, 13 bands): from 2 s (44 irreducible k-points) to 5 s (768 irreducible k-points) on 4 vCPUs (AMD EPYC), summing to 13 s.", "Together these used 4.2 vCPU-hours."]}}